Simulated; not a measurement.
{"series": "Wet etching of Si(SiH₃)₂(OH)–GeH₃, with 3 further water molecules", "what_changes": "the etchant", "about": "These values are gathered from the members' own records, and the series may have further members that aren't given here. A pair of members is compared in the methods that have both. The methods disagree on it if two put it in opposite orders, each by more than any stated margin, and it's otherwise too close to tell if one is within that margin. Signs are counted likewise. A percentage is null where the mean size is within the margin. Agreement between methods doesn't show that they're right.", "quantities": [{"quantity": "the free-energy barrier at 25 °C, in kJ/mol, as the largest rise from the separate reactants, their complex or an intermediate", "methods_and_checks": ["Each cluster is a free molecule, whose name gives the bond that breaks after a dash, or as atoms 1 and 2 of its SMILES, and one step's rate isn't a film's etch rate. The functionals' values are def2-TZVPD single points by PySCF 2.15.1, in SMD water unless another continuum is named, on B3LYP-D4's structures, which a learned potential proposed, and with B3LYP-D4's vibrations. Any CCSD(T) is Psi4 1.11's DLPNO, with MP2's correction to the basis limit and ωB97M-V's solvation. The separate reactants are the cluster alone, and the etchant with its waters, each at 1 mol/L but for water, which is pure. Every method's barrier is along the path whose top is the lowest found by ωB97M-V, though it may start from a minimum beside that path, and every method's highest free energy is on that same path, which needn't be the lowest by the other methods. These calculations missed their check against measurements. ωB97M-V's barriers are 13 kJ/mol (17%) off on average for molecules in water, and order 49 of 53 clearly different pairs rightly, but its differences are about as far off as the measured ones are large. Against films' etch rates it's 27 kJ/mol (30%) off for Si, Ge and their compounds, and 44 (54%) too low for metals' oxides. It orders only 24 of 35 clear pairs of films rightly, and wrongly makes nitride faster than silica in dilute HF, and Ge slower than Si in H₂O₂.", {"for": ["OH⁻"], "about": "Water's own path also runs in such a bath, so a barrier above water's doesn't mean that this etchant slows the step."}, {"for": ["H₂O₂, as an oxidant", "peracetic acid, as an oxidant"], "about": "In our oxidations by peroxides, ωB97M-V is on average 14 kJ/mol (about 12% of the barrier) above CCSD(T) at 100 highest saddles whose O–O is over 1.7 Å, by up to 49, but on average level with it at 292 shorter ones. So a barrier with a long O–O is probably too high, and its choice between two mechanisms with unlike O–O lengths is unreliable."}, {"for": ["H₂O₂, as an oxidant", "peracetic acid, as an oxidant"], "about": "The products' complex is the lowest oxidised form that was found, which may lie further steps beyond the last saddle."}], "members": [{"member": "water", "note": "Direct.", "ωB97M-V": 74.8, "PBE0-D3(BJ)": 73.4, "r²SCAN-D4": 65.7, "LC-ωPBE-D3(BJ)": 91.4, "ωB97M-V in C-PCM": 81.2}, {"member": "OH⁻", "note": "Associative.", "ωB97M-V": 48.5, "PBE0-D3(BJ)": 56.1, "r²SCAN-D4": 52.1, "LC-ωPBE-D3(BJ)": 49.6, "ωB97M-V in C-PCM": 51.1}, {"member": "HF", "note": "Associative.", "ωB97M-V": 73.2, "PBE0-D3(BJ)": 78.4, "r²SCAN-D4": 74.2, "LC-ωPBE-D3(BJ)": 93.3, "ωB97M-V in C-PCM": 84.8}, {"member": "F⁻", "note": "Associative. Its record lists a doubt.", "ωB97M-V": 46.0, "PBE0-D3(BJ)": 53.6, "r²SCAN-D4": 46.4, "LC-ωPBE-D3(BJ)": 65.8, "ωB97M-V in C-PCM": 37.7}, {"member": "HF₂⁻", "note": "Associative.", "ωB97M-V": 59.1, "PBE0-D3(BJ)": 61.4, "r²SCAN-D4": 49.5, "LC-ωPBE-D3(BJ)": 77.2, "ωB97M-V in C-PCM": 51.6}, {"member": "H₂O₂, as an oxidant", "note": "Oxidation in several steps.", "ωB97M-V": 92.1, "PBE0-D3(BJ)": 82.9, "r²SCAN-D4": 63.5, "LC-ωPBE-D3(BJ)": 109.9, "ωB97M-V in C-PCM": 89.0}, {"member": "peracetic acid, as an oxidant", "note": "Oxidation in several steps.", "ωB97M-V": 88.1, "PBE0-D3(BJ)": 79.8, "r²SCAN-D4": 67.0, "LC-ωPBE-D3(BJ)": 105.4, "ωB97M-V in C-PCM": 95.1}], "agreement": {"margin": 4.0, "all methods": {"on_each_member's_sign": {"agree": 7, "disagree": 0}, "on_each_pair's_order": {"agree": 12, "disagree": 4, "too_close_to_tell": 5}}, "PBE0-D3(BJ) against ωB97M-V": {"on_each_member's_sign": {"agree": 7, "disagree": 0}, "on_each_pair's_order": {"agree": 17, "disagree": 0, "too_close_to_tell": 4}, "mean_difference": 0.543, "mean_absolute_difference_as_percent_of_the_mean_size": 8.6, "mean_absolute_difference_in_changes_between_members_as_percent_of_their_mean_size": 38.1}, "r²SCAN-D4 against ωB97M-V": {"on_each_member's_sign": {"agree": 7, "disagree": 0}, "on_each_pair's_order": {"agree": 12, "disagree": 2, "too_close_to_tell": 7}, "mean_difference": -9.06, "mean_absolute_difference_as_percent_of_the_mean_size": 15.2, "mean_absolute_difference_in_changes_between_members_as_percent_of_their_mean_size": 64.7}, "LC-ωPBE-D3(BJ) against ωB97M-V": {"on_each_member's_sign": {"agree": 7, "disagree": 0}, "on_each_pair's_order": {"agree": 18, "disagree": 0, "too_close_to_tell": 3}, "mean_difference": 15.8, "mean_absolute_difference_as_percent_of_the_mean_size": 23.0, "mean_absolute_difference_in_changes_between_members_as_percent_of_their_mean_size": 27.5}, "ωB97M-V in C-PCM against ωB97M-V": {"on_each_member's_sign": {"agree": 7, "disagree": 0}, "on_each_pair's_order": {"agree": 17, "disagree": 0, "too_close_to_tell": 4}, "mean_difference": 1.24, "mean_absolute_difference_as_percent_of_the_mean_size": 9.7, "mean_absolute_difference_in_changes_between_members_as_percent_of_their_mean_size": 42.1}}}, {"quantity": "the path's highest free energy above the separate reactants at 25 °C, in kJ/mol", "methods_and_checks": ["Each cluster is a free molecule, whose name gives the bond that breaks after a dash, or as atoms 1 and 2 of its SMILES, and one step's rate isn't a film's etch rate. The functionals' values are def2-TZVPD single points by PySCF 2.15.1, in SMD water unless another continuum is named, on B3LYP-D4's structures, which a learned potential proposed, and with B3LYP-D4's vibrations. Any CCSD(T) is Psi4 1.11's DLPNO, with MP2's correction to the basis limit and ωB97M-V's solvation. The separate reactants are the cluster alone, and the etchant with its waters, each at 1 mol/L but for water, which is pure. Every method's barrier is along the path whose top is the lowest found by ωB97M-V, though it may start from a minimum beside that path, and every method's highest free energy is on that same path, which needn't be the lowest by the other methods. These calculations missed their check against measurements. ωB97M-V's barriers are 13 kJ/mol (17%) off on average for molecules in water, and order 49 of 53 clearly different pairs rightly, but its differences are about as far off as the measured ones are large. Against films' etch rates it's 27 kJ/mol (30%) off for Si, Ge and their compounds, and 44 (54%) too low for metals' oxides. It orders only 24 of 35 clear pairs of films rightly, and wrongly makes nitride faster than silica in dilute HF, and Ge slower than Si in H₂O₂.", {"for": ["OH⁻"], "about": "Water's own path also runs in such a bath, so a barrier above water's doesn't mean that this etchant slows the step."}, {"for": ["H₂O₂, as an oxidant", "peracetic acid, as an oxidant"], "about": "In our oxidations by peroxides, ωB97M-V is on average 14 kJ/mol (about 12% of the barrier) above CCSD(T) at 100 highest saddles whose O–O is over 1.7 Å, by up to 49, but on average level with it at 292 shorter ones. So a barrier with a long O–O is probably too high, and its choice between two mechanisms with unlike O–O lengths is unreliable."}, {"for": ["H₂O₂, as an oxidant", "peracetic acid, as an oxidant"], "about": "The products' complex is the lowest oxidised form that was found, which may lie further steps beyond the last saddle."}], "members": [{"member": "water", "ωB97M-V": 74.8, "PBE0-D3(BJ)": 73.4, "r²SCAN-D4": 65.7, "LC-ωPBE-D3(BJ)": 91.4, "ωB97M-V in C-PCM": 81.2}, {"member": "OH⁻", "ωB97M-V": 31.5, "PBE0-D3(BJ)": 37.0, "r²SCAN-D4": 29.3, "LC-ωPBE-D3(BJ)": 36.6, "ωB97M-V in C-PCM": 30.9}, {"member": "HF", "ωB97M-V": 73.2, "PBE0-D3(BJ)": 78.4, "r²SCAN-D4": 74.2, "LC-ωPBE-D3(BJ)": 93.3, "ωB97M-V in C-PCM": 84.8}, {"member": "F⁻", "ωB97M-V": 46.0, "PBE0-D3(BJ)": 53.6, "r²SCAN-D4": 46.4, "LC-ωPBE-D3(BJ)": 65.8, "ωB97M-V in C-PCM": 37.7}, {"member": "HF₂⁻", "ωB97M-V": 59.1, "PBE0-D3(BJ)": 61.4, "r²SCAN-D4": 49.5, "LC-ωPBE-D3(BJ)": 77.2, "ωB97M-V in C-PCM": 51.6}, {"member": "H₂O₂, as an oxidant", "ωB97M-V": 92.1, "PBE0-D3(BJ)": 82.9, "r²SCAN-D4": 63.5, "LC-ωPBE-D3(BJ)": 109.9, "ωB97M-V in C-PCM": 89.0}, {"member": "peracetic acid, as an oxidant", "ωB97M-V": 88.1, "PBE0-D3(BJ)": 79.8, "r²SCAN-D4": 67.0, "LC-ωPBE-D3(BJ)": 105.4, "ωB97M-V in C-PCM": 95.1}], "agreement": {"margin": 4.0, "all methods": {"on_each_member's_sign": {"agree": 7, "disagree": 0}, "on_each_pair's_order": {"agree": 14, "disagree": 3, "too_close_to_tell": 4}}, "PBE0-D3(BJ) against ωB97M-V": {"on_each_member's_sign": {"agree": 7, "disagree": 0}, "on_each_pair's_order": {"agree": 18, "disagree": 0, "too_close_to_tell": 3}, "mean_difference": 0.243, "mean_absolute_difference_as_percent_of_the_mean_size": 8.5, "mean_absolute_difference_in_changes_between_members_as_percent_of_their_mean_size": 30.0}, "r²SCAN-D4 against ωB97M-V": {"on_each_member's_sign": {"agree": 7, "disagree": 0}, "on_each_pair's_order": {"agree": 14, "disagree": 2, "too_close_to_tell": 5}, "mean_difference": -9.89, "mean_absolute_difference_as_percent_of_the_mean_size": 15.5, "mean_absolute_difference_in_changes_between_members_as_percent_of_their_mean_size": 49.4}, "LC-ωPBE-D3(BJ) against ωB97M-V": {"on_each_member's_sign": {"agree": 7, "disagree": 0}, "on_each_pair's_order": {"agree": 19, "disagree": 0, "too_close_to_tell": 2}, "mean_difference": 16.4, "mean_absolute_difference_as_percent_of_the_mean_size": 24.7, "mean_absolute_difference_in_changes_between_members_as_percent_of_their_mean_size": 18.5}, "ωB97M-V in C-PCM against ωB97M-V": {"on_each_member's_sign": {"agree": 7, "disagree": 0}, "on_each_pair's_order": {"agree": 19, "disagree": 0, "too_close_to_tell": 2}, "mean_difference": 0.786, "mean_absolute_difference_as_percent_of_the_mean_size": 9.6, "mean_absolute_difference_in_changes_between_members_as_percent_of_their_mean_size": 34.9}}}, {"quantity": "the free energy of the whole reaction with the neutral reagent, between separate molecules with no explicit water at 25 °C, in kJ/mol", "methods_and_checks": ["Each cluster is a free molecule, whose name gives the bond that breaks after a dash, or as atoms 1 and 2 of its SMILES, and one step's rate isn't a film's etch rate. The functionals' values are def2-TZVPD single points by PySCF 2.15.1, in SMD water unless another continuum is named, on B3LYP-D4's structures, which a learned potential proposed, and with B3LYP-D4's vibrations. Any CCSD(T) is Psi4 1.11's DLPNO, with MP2's correction to the basis limit and ωB97M-V's solvation. The separate reactants are the cluster alone, and the etchant with its waters, each at 1 mol/L but for water, which is pure.", "Against eight measured equilibria, ωB97M-V's net reactions are 28 kJ/mol (109%) too favourable for the four in which HF replaces a borate's OH, and 6 (47%) off on average for the rest.", {"for": ["HF"], "about": "Against the NBS tables (Wagman et al., J. Phys. Chem. Ref. Data 11, Suppl. 2, 1982), ωB97M-V in SMD hydrates a lone HF 14 kJ/mol (43%) too weakly, and a water 4 kJ/mol (16%) too strongly, which by itself makes the side with HF too high."}], "members": [{"member": "water", "ωB97M-V": -83.2, "PBE0-D3(BJ)": -65.1, "r²SCAN-D4": -77.9, "LC-ωPBE-D3(BJ)": -73.6, "CCSD(T)": -77.4, "ωB97M-V in C-PCM": -87.6}, {"member": "HF", "ωB97M-V": -116.8, "PBE0-D3(BJ)": -96.6, "r²SCAN-D4": -113.0, "LC-ωPBE-D3(BJ)": -105.7, "CCSD(T)": -110.6, "ωB97M-V in C-PCM": -118.3}, {"member": "H₂O₂, as an oxidant", "ωB97M-V": -444.5, "PBE0-D3(BJ)": -422.0, "r²SCAN-D4": -433.3, "LC-ωPBE-D3(BJ)": -437.7, "CCSD(T)": -450.1, "ωB97M-V in C-PCM": -441.5}, {"member": "peracetic acid, as an oxidant", "ωB97M-V": -447.8, "PBE0-D3(BJ)": -423.0, "r²SCAN-D4": -427.2, "LC-ωPBE-D3(BJ)": -442.1, "CCSD(T)": -450.7, "ωB97M-V in C-PCM": -442.9}], "agreement": {"margin": 4.0, "all methods": {"on_each_member's_sign": {"agree": 4, "disagree": 0}, "on_each_pair's_order": {"agree": 5, "disagree": 1}}, "PBE0-D3(BJ) against ωB97M-V": {"on_each_member's_sign": {"agree": 4, "disagree": 0}, "on_each_pair's_order": {"agree": 5, "disagree": 0, "too_close_to_tell": 1}, "mean_difference": 21.4, "mean_absolute_difference_as_percent_of_the_mean_size": 7.8, "mean_absolute_difference_in_changes_between_members_as_percent_of_their_mean_size": 1.6}, "r²SCAN-D4 against ωB97M-V": {"on_each_member's_sign": {"agree": 4, "disagree": 0}, "on_each_pair's_order": {"agree": 5, "disagree": 0, "too_close_to_tell": 1}, "mean_difference": 10.2, "mean_absolute_difference_as_percent_of_the_mean_size": 3.7, "mean_absolute_difference_in_changes_between_members_as_percent_of_their_mean_size": 4.0}, "LC-ωPBE-D3(BJ) against ωB97M-V": {"on_each_member's_sign": {"agree": 4, "disagree": 0}, "on_each_pair's_order": {"agree": 5, "disagree": 0, "too_close_to_tell": 1}, "mean_difference": 8.3, "mean_absolute_difference_as_percent_of_the_mean_size": 3.0, "mean_absolute_difference_in_changes_between_members_as_percent_of_their_mean_size": 1.3}, "CCSD(T) against ωB97M-V": {"on_each_member's_sign": {"agree": 4, "disagree": 0}, "on_each_pair's_order": {"agree": 5, "disagree": 0, "too_close_to_tell": 1}, "mean_difference": 0.875, "mean_absolute_difference_as_percent_of_the_mean_size": 1.9, "mean_absolute_difference_in_changes_between_members_as_percent_of_their_mean_size": 3.1}, "ωB97M-V in C-PCM against ωB97M-V": {"on_each_member's_sign": {"agree": 4, "disagree": 0}, "on_each_pair's_order": {"agree": 5, "disagree": 0, "too_close_to_tell": 1}, "mean_difference": 0.5, "mean_absolute_difference_as_percent_of_the_mean_size": 1.3, "mean_absolute_difference_in_changes_between_members_as_percent_of_their_mean_size": 2.3}}}]}